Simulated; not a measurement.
{"formula": "DyMg3", "space_group": "Fm-3m", "property": "optical response and colour of a metal", "method": {"name": "r²SCAN", "program": "our DFT code", "known_error": "In our tests on 21 metals, its reflectance near 633 nm missed the measured one by 4 percentage points in the median, but by 19 to 28 in copper, TiN and AuAl₂, and in an earlier test by 38 in VN."}, "notes": ["The spectrum is that of independent particles, without local fields or spin–orbit coupling. The free electrons' damping isn't calculated, but taken as 0.1 eV. The transitions between bands are smeared by 0.1 eV, and their lifetimes, which would smooth peaks and dips, are left out.", "A reflectance is a flat surface's at normal incidence, and the colour is that of its mirror reflection in daylight. They and ε are means over polarisations. The film is free-standing and has that mean ε, and the sunlight is AM1.5G. The sphere is far smaller than the wavelength, and a value for a range is a mean over photon energy. The dip is the lowest clear local minimum from 390 to 750 nm, and its place is only rough.", "The 4f electrons of Dy are held in the core, so every transition from or to them is missing.", "The lowest plasmon is taken as the first energy at which ε₁ rises through zero with an ε₂ under 2, or under 5 if that zero is sharp. The strongest peak of energy loss can lie far higher. Over 8 eV ε₁ often grazes zero, so the plasmon can be many eV wide, and another zero could have counted. Its energy hasn't been tested against measurement.", "The remaining notes are on the crystal's structure and ground state.", "Dy is calculated as trivalent, with its 4f electrons held in the core, so their moment and levels are left out. Its PAW file is pslibrary's, regenerated with an added f projector that was set by agreement with VASP."], "caution": "The crystal's structure or ground state is in some doubt; see the notes after the results.", "values": {"unscreened_plasma_energy_of_free_electrons_eV": 4.77, "lowest_plasmon_eV": 11.46, "interband_onset_eV": null, "reflectance_percent": {"450 nm": 49, "550 nm": 62, "633 nm": 55, "650 nm": 55}, "permittivity_at_633_nm": {"ε1": -2.3, "ε2": 19}, "dip_in_reflectance": {"wavelength_nm": 450, "reflectance_percent": 49}, "interband_ε2": {"0.5 eV": 6.2, "0.75 eV": 15, "1 eV": 42, "1.25 eV": 42, "1.5 eV": 24, "2 eV": 19, "3 eV": 14, "5 eV": 3.9}, "plasmonic_quality_−ε1/ε2_at_633_nm": 0.12, "colour_CIELAB": {"L*": 82, "a*": -6, "b*": 7, "C*": 10}, "sunlight_absorbed_by_an_opaque_piece_percent": 38, "daylight_through_a_10_nm_film_percent": 24, "absorption_of_a_small_sphere_in_water_um2_per_um3": {"400 to 700 nm": 18, "700 to 1350 nm": 4.7}, "mean_interband_ε2_from_800_to_2500_nm": 29}, "structure": {"cell": {"a": 7.29}, "sites": [["Dy", "4a", 0, 0, 0], ["Mg", "4b", 0.5, 0.5, 0.5], ["Mg", "8c", 0.25, 0.25, 0.25]], "relaxed_in": "r²SCAN", "starting_structure": "a measured one from the Crystallography Open Database"}, "ground_state": {"method": "r²SCAN", "program": "our DFT code", "energy_above_hull_meV_per_atom": 0, "magnetic_order_without_4f_moments": "none"}, "notes_on_the_results": {"notes": ["The mean ε₁ first rises through zero at 0.72 eV, but with an ε₂ of 19 that is too damped to count as a plasmon. The lowest zero that is sharp, or has little loss, is the plasmon at 11.46 eV.", "Up to 8 eV, the mean ε₂ of the transitions between bands has local peaks of 51 at 1.1 eV and 15 at 3.0 eV. It is already over 1 at 0.3 eV, the lowest energy that is looked at, so no onset is given. A clear window, in which it stays under 1 just above the plasmon, is looked for only where the plasmon lies under 5 eV.", "Between 0.5 and 5 eV, a small sphere of it in water absorbs with its most prominent peak at 2.70 eV, where its cross-section for each volume is 27 μm² per μm³ and ε is −3.2 + 11i. By 5 eV that cross-section has risen further, to 124. The sphere's plasmon needs ε₁ near −3.5 and a small ε₂.", "The remaining notes are on the crystal's structure and ground state.", "Learned potentials relaxed some other structures of this formula and put them higher, and DFT didn't calculate them, so one may still be lower."]}, "run_times": {"this_property": ["Our DFT code, r²SCAN single point with independent-particle optics (4 atoms, 9×9×9 k-mesh, 33 empty bands): 55 s on 4 vCPUs (AMD EPYC)."]}}